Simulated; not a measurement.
{"formula": "Cu8Ge", "space_group": "I4/mmm", "property": "Bader charges", "method": {"name": "r²SCAN, with Bader's analysis of the density", "program": "our DFT code", "known_error": "In our tests on over 100 crystals, our DFT code's and VASP's mean charges of an element differed by 0.01 e in the median, and by about 0.3 e at most, in perchlorates, where our DFT code's match a calculation with all the electrons."}, "notes": ["A Bader charge is not an oxidation state: in a salt it's usually smaller, and in an alloy it also counts how the atoms share the space.", "Our own script averages the atoms' charges, and gives any maximum of the density on a bond between two like atoms of a non-metal or metalloid to those atoms.", "Electrons between the atoms, as in an electride, count as an atom's unless the density has a maximum there."], "structure": {"cell": {"a": 7.614, "c": 3.675}, "sites": [["Cu", "8h", 0.3318, 0.3318, 0], ["Cu", "8i", 0.3355, 0, 0], ["Ge", "2a", 0, 0, 0]], "relaxed_in": "r²SCAN", "starting_structure": "a calculated one from the Alexandria database"}, "values": {"mean_charges_e": {"Cu": 0.01, "Ge": -0.06}, "mean_basin_volumes_Å3": {"Cu": 11.5, "Ge": 14.4}}, "ground_state": {"method": "r²SCAN", "program": "our DFT code", "energy_above_hull_meV_per_atom": 10, "magnetic_order": "none"}, "run_times": {"this_property": ["Our DFT code, r²SCAN single point with Bader charges (9 atoms, 1,029 k-points): 44 s on 4 vCPUs (Intel Xeon)."]}}